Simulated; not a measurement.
{"formula": "KBi2CuS4", "space_group": "Cmc2_1", "property": "point defect", "of": {"defect": "Sn on Bi's site", "site": ["Bi", "4a", 0, 0.3493, 0.2098]}, "method": {"name": "HSE06 supercell at one k-point, with the atoms held where r²SCAN left them after a search in PBEsol, and corrected for its size", "program": "VASP 6.6.1, with our DFT code for the band gap and the permittivities, and pydefect 0.10.1 for the correction"}, "notes": ["Only the nearest neighbours are listed, so longer bonds may be left out.", "The remaining notes are on the crystal's structure and ground state.", "The ground state's two gaps alone don't show whether spin–orbit coupling has inverted the bands.", "r²SCAN puts Cu's and Ag's filled d levels too high, so such a compound's gap is typically 0.6 to 1.1 eV too narrow, and can close.", "With spin–orbit coupling a gap in r²SCAN is usually too narrow, unless the bands are inverted, so it needn't be nearer the real one than the gap without."], "caution": "Some of these results are doubtful; see the notes after them.", "structure": {"cell": {"a": 4.022, "b": 13.821, "c": 14.33}, "sites": [["K", "4a", 0, 0.1112, 0], ["Bi", "4a", 0, 0.3493, 0.2098], ["Bi", "4a", 0, 0.3817, 0.827], ["Cu", "4a", 0, 0.1486, 0.5262], ["S", "4a", 0, 0.0158, 0.78], ["S", "4a", 0, 0.2546, 0.373], ["S", "4a", 0, 0.2671, 0.6431], ["S", "4a", 0, 0.4289, 0.0065]], "relaxed_in": "r²SCAN", "starting_structure": "a measured one from the Crystallography Open Database"}, "values": {"host_band_gap_eV": 1.5, "stable_charges": [1, -1], "transition_levels": [{"charges": "+1/-1", "above_valence_band_eV": 0.64, "below_conduction_band_eV": 0.86}]}, "ground_state": {"method": "r²SCAN", "program": "our DFT code", "energy_above_hull_meV_per_atom": 1, "magnetic_order": "none"}, "notes_on_the_results": {"notes": ["Charges from +1 to −1 were calculated, in a supercell of 80 atoms whose images lie 12.2 Å apart. There, at one mean-value k-point, away from Γ, VASP relaxed ten defect structures with PBEsol, and then, with r²SCAN, the best at each charge that the defect held. A relaxation stops, often at its first step in the second functional, once it is predicted to gain under 4 meV more in the first or 8 meV in the second, and that gain is counted. One that runs out of steps may have up to 50 meV left. The size correction (after Kumagai and Oba) uses a static permittivity of 30 to over 200 by axis. Of two sites it is on the one that is lowest at a charge of −1, by 0.01 eV in PBEsol. Its other charges were started only there, and on another site its levels may differ.", "VASP then ran HSE06 on three of the defect's structures and on the perfect cell, with the atoms held. Those are the states that were stable in r²SCAN or might become so, and the hybrid hasn't tested any other charge. The valence-band top is the perfect cell's highest level, moved by r²SCAN's step from its k-point to the true top, and the gap of 1.5 eV is HSE06's by our DFT code. These values leave out spin–orbit coupling, which narrows the ground state's gap by 0.58 eV.", "As the Fermi level rises through the gap, the defect's charge goes from +1 to −1. (+1/−1) lies 0.64 eV above the valence-band top and 0.86 eV below the conduction-band bottom. It takes more than one electron at once (negative U), and there the charge 0 lies 0.32 eV higher.", "Counting from the valence-band top, the study from r²SCAN's energies, in the same gap, has (+1/−1) unsettled at 0.76 eV.", "At a charge of −1, it has 6 S at 2.72 to 3.08 Å and 2 Cu at 3.27 Å, where Bi had 6 S at 2.68 to 3.11 Å and 2 Cu at 3.31 Å. At a charge of +1, it has 6 S at 2.57 to 2.68 Å, where Bi had 6 S at 2.68 to 3.11 Å.", "Not every starting structure settled in the search for a distortion that traps an electron at a charge of +1, so a lower state at a charge of 0 may have been missed."], "on_the_method": {"known_error": "Twenty donors' levels were 0.13 eV from measured ones on average, but the eight deeper than 0.1 eV were 0.3 off and the worst 1.2."}}, "run_times": {"this_property": ["Our DFT code, r²SCAN single point (16 atoms, 24 k-points): 19 s on 4 vCPUs (AMD EPYC).", "Our DFT code, HSE06 single point (16 atoms, 40 k-points): 87 s on 32 vCPUs (AMD EPYC).", "Our DFT code, r²SCAN single point with band energies (16 atoms, 54 k-points, bands at 4 k-points): 24 s on 4 vCPUs (AMD EPYC).", "Our DFT code, r²SCAN DFPT Γ-point phonons, permittivity and Born charges with their ground state (16 atoms, 80 k-points, 363-point k-mesh for the density and further k-points of its own for the field's response): 12 s on one H100 GPU.", "Our DFT code, r²SCAN DFPT Γ-point phonons with their ground state (16 atoms, 240 k-points): 2.5 min on 16 vCPUs (AMD EPYC).", "pydefect, finite-size charge corrections, 20 runs: 2 to 3 s each on 4 vCPUs (Intel Xeon), summing to 48 s.", "Its runs, timed or not, include those on the perfect crystal, and the semilocal search for the defect's structures."]}}